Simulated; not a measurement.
{"material": "ZrO2 with V on 12.5% of the cation sites and compensating vacancies on 3.12% of the cation sites, stress-free", "series": ["Fluorite oxides with 4 V on cation sites and 1 cation vacancy, in a cell of 32 formula units, stress-free: the host changes", "ZrO2 with 4 X on cation sites and 1 cation vacancy, in a cell of 32 formula units, stress-free: the element X changes"], "method": "Plane-wave PAW DFT in our DFT code, with static nuclei, in a neutral periodic cell of 32 formula units, Zr27V4O64. Structures were searched with the learned potential PET-MAD, which also proposed the steps, and relaxed on r²SCAN+rVV10's forces at the k-point (¼, ¼, ¼). Values in r²SCAN, PBEsol and LDA are each relaxed again in that functional, on its own lattice, and HSE06's are single points on the r²SCAN+rVV10 structures. Energies, gaps and charges are taken on four k-points that include Γ, after a search for lower electronic states, which also tries spin in the main method, and in the others if the gap is narrow. A gap is between the last filled and the first empty level there, a defect's included. The smooth cutoff is centred at 570 eV, or 510 eV in HSE06. The cell's edges are free and its angles held, but for the monoclinic phase's own. The polar phase's long axis is a, its polar and spacer layers alternate along b, and its polar axis is c. Space groups are those of the pure oxides. Each phase was tested for a plateau by relaxing its atoms further, towards 0.001 eV/Å, and then its cell if they moved, and any fall of over 0.5 meV per formula unit was kept. The cations are in one fixed quasi-random arrangement. Coordinations are Hoppe's effective ones, with their weighted bond lengths. PET-MAD tried each compensating vacancy or guest anion on each site in turn, separately in each stress-free phase. The search for the tetragonal phase leans against forms in which Hf and Zr lose their eighth bond, and of two searches for a sevenfold phase, one that keeps it whole is preferred to one that half collapses. Two cells' levels are lined up by the mean electrostatic potential at their O atoms. There is no vibrational, surface or interface energy.", "known_errors": ["The checks against measurements give mean differences, for r²SCAN+rVV10 unless another method is named. Our marks were set beforehand. A value's is in brackets, and changes between compositions or stresses have to be within 50% of their size, with 80% going the right way.", "The polar phase's lattice constants, against measured ones of HfO2 with Ce, Y or Zr and of ZrO2: 0.6% off on 16 values (mark 1%). This met our marks.", "The HSE06 gap, against a film of Hf0.5Zr0.5O2: 6% too high on 1 value (mark 10%). This met our marks.", "The tetragonal phase's energy over the monoclinic's at 0 K, against the heats of that change in hot HfO2 and ZrO2: 28% too high on 2 values (mark 30%); the change is 98% off. This missed our marks.", "Whether the dopants with which one lab found a high remanent polarisation (Y, La, Sr, Ba, Nd, Sm and Er) favour polar over monoclinic HfO2, at 6.25%, more than those with a low one (Al, Ga, In, Mg, Co and Ni): 42 of 42 pairs go the right way. This met our marks. The order within either group wasn't tested.", "Which way HfO2's phases move with more Y, Sr, Ba, Mg or Ce, against experiment: 5 of 6 go the right way. This met our marks. The wrong one is Mg's.", "Other dopants weren't checked, nor the effects of vacancies or strain.", "VASP's r²SCAN+rVV10 differs by 6% on 23 energies (of 36 meV per formula unit on average).", "In undoped crystals, on 33 energies (of 47 meV per formula unit on average), the differences from the RPA are 6% for r²SCAN+rVV10, 33% for r²SCAN, 13% for PBEsol, 35% for LDA and 50% for HSE06.", "A doped cell's stress-free phases are searched twice, the second time harder. So a lower form may remain.", "Another quasi-random arrangement of the dopants changed 84 energies between phases by 24% on average, and 28 meV per formula unit at most."], "doubts": ["Some of these results are doubtful; see the notes after them."], "energy_over_the_polar_phase_meV_per_formula_unit": {"monoclinic (P2₁/c)": {"r²SCAN+rVV10": -38.6, "r²SCAN": -50.7, "PBEsol": -53.4, "LDA": -43.3, "HSE06": -65.7, "methods_agree_on_the_sign": "yes"}, "antipolar orthorhombic (Pbca)": {"r²SCAN+rVV10": 39.5, "r²SCAN": 50.4, "PBEsol": 37.8, "LDA": 26.8, "HSE06": 62.3, "methods_agree_on_the_sign": "yes"}, "tetragonal (P4₂/nmc)": {"r²SCAN+rVV10": -29.5, "r²SCAN": -28.3, "PBEsol": -25.3, "LDA": -30.2, "HSE06": -31.4, "methods_agree_on_the_sign": "yes"}}, "lowest_of_these": {"r²SCAN+rVV10": "monoclinic", "r²SCAN": "monoclinic", "PBEsol": "monoclinic", "LDA": "monoclinic", "HSE06": "monoclinic"}, "r²SCAN+rVV10_over_the_polar_phase_in_two_other_quasi_random_arrangements_searched_once_meV_per_formula_unit": [{"monoclinic": -44.1, "antipolar": 32.5, "tetragonal": -30.5}, {"monoclinic": -20.2, "antipolar": 36.2, "tetragonal": -15.7}], "changes": {"from": "ZrO2, stress-free", "the monoclinic (P2₁/c) phase's energy over the polar phase's, in meV per formula unit": {"r²SCAN+rVV10": -4.4, "r²SCAN": -0.3, "PBEsol": -0.7, "LDA": -3.8, "HSE06": -3.0, "methods_agree_on_the_sign": "too close to tell"}, "the antipolar orthorhombic (Pbca) phase's energy over the polar phase's, in meV per formula unit": {"r²SCAN+rVV10": 53.3, "r²SCAN": 60.4, "PBEsol": 49.0, "LDA": 40.0, "HSE06": 69.7, "methods_agree_on_the_sign": "yes"}, "the tetragonal (P4₂/nmc) phase's energy over the polar phase's, in meV per formula unit": {"r²SCAN+rVV10": -56.3, "r²SCAN": -58.7, "PBEsol": -51.3, "LDA": -40.3, "HSE06": -63.1, "methods_agree_on_the_sign": "yes"}, "the polar phase's gap, in eV": {"r²SCAN+rVV10": -1.99, "r²SCAN": -1.95, "PBEsol": -1.74, "LDA": -1.83, "HSE06": -1.95, "methods_agree_on_the_sign": "yes"}, "the polar phase's last filled and first empty levels, in eV": {"HSE06": [0.17, -1.78]}}, "phases": {"polar orthorhombic (Pca2₁)": {"search": "PET-MAD relaxed 121 starts, of which 81 kept this phase, and r²SCAN+rVV10 refined 9.", "r²SCAN+rVV10": {"a_b_c_A": [5.313, 5.017, 5.08], "volume_per_cation_site_A3": 33.85, "by_element": {"V": {"coordination": 4.1, "bond_A": 1.785, "bader_charge_e": 2.34}, "Zr": {"coordination": 6.3, "bond_A": 2.127, "bader_charge_e": 2.69}, "O": {"coordination": 2.9, "bond_A": 2.056, "bader_charge_e": -1.28}}, "mean_anion_shifts_from_fluorite_A": {"tetragonal_along_a": 0.396, "polar_along_c": 0.202, "antipolar_along_c": 0.276}, "rms_shift_from_the_pure_phase_A": 0.25}, "r²SCAN": {"a_b_c_A": [5.339, 5.028, 5.095]}, "PBEsol": {"a_b_c_A": [5.298, 5.009, 5.07]}, "LDA": {"a_b_c_A": [5.239, 4.973, 5.029]}, "gap_eV": {"r²SCAN+rVV10": 2.41, "r²SCAN": 2.45, "PBEsol": 2.13, "LDA": 2.07, "HSE06": 3.57}, "lowest_sites_found": [{"what": "cation vacancy", "bonded_sites": ["O", "O", "O", "O", "O", "O", "O"], "nearest_dopant_A": 3.4}]}, "monoclinic (P2₁/c)": {"search": "PET-MAD relaxed 91 starts, of which 88 kept this phase, and r²SCAN+rVV10 refined 4.", "r²SCAN+rVV10": {"a_b_c_A": [5.355, 5.098, 5.145], "angles_deg": [90.0, 90.0, 97.9], "volume_per_cation_site_A3": 34.78, "by_element": {"V": {"coordination": 4.1, "bond_A": 1.773, "bader_charge_e": 2.33}, "Zr": {"coordination": 6.5, "bond_A": 2.13, "bader_charge_e": 2.68}, "O": {"coordination": 2.9, "bond_A": 2.055, "bader_charge_e": -1.28}}}, "r²SCAN": {"a_b_c_A": [5.374, 5.113, 5.153], "angles_deg": [90.0, 90.0, 98.0]}, "PBEsol": {"a_b_c_A": [5.335, 5.09, 5.145], "angles_deg": [90.0, 90.0, 98.3]}, "LDA": {"a_b_c_A": [5.281, 5.048, 5.113], "angles_deg": [90.0, 90.0, 98.4]}, "gap_eV": {"r²SCAN+rVV10": 2.49, "r²SCAN": 2.52, "PBEsol": 2.2, "LDA": 2.17, "HSE06": 3.65}, "last_filled_and_first_empty_levels'_shifts_from_the_polar_phase_eV": {"HSE06": [-0.05, 0.03]}, "lowest_sites_found": [{"what": "cation vacancy", "bonded_sites": ["O", "O", "O", "O", "O", "O", "O"], "nearest_dopant_A": 3.4}]}, "antipolar orthorhombic (Pbca)": {"search": "PET-MAD relaxed 91 starts, of which 90 kept this phase, and r²SCAN+rVV10 refined 7.", "r²SCAN+rVV10": {"a_b_c_A": [5.23, 4.981, 5.074], "volume_per_cation_site_A3": 33.05, "by_element": {"V": {"coordination": 3.9, "bond_A": 1.801, "bader_charge_e": 2.32}, "Zr": {"coordination": 6.7, "bond_A": 2.14, "bader_charge_e": 2.68}, "O": {"coordination": 3.0, "bond_A": 2.074, "bader_charge_e": -1.28}}}, "r²SCAN": {"a_b_c_A": [5.247, 4.999, 5.092]}, "PBEsol": {"a_b_c_A": [5.22, 4.972, 5.063]}, "LDA": {"a_b_c_A": [5.168, 4.929, 5.01]}, "gap_eV": {"r²SCAN+rVV10": 2.02, "r²SCAN": 2.03, "PBEsol": 1.8, "LDA": 1.75, "HSE06": 3.14}, "last_filled_and_first_empty_levels'_shifts_from_the_polar_phase_eV": {"HSE06": [0.02, -0.41]}, "lowest_sites_found": [{"what": "cation vacancy", "bonded_sites": ["O", "O", "O", "O", "O", "O", "O"], "nearest_dopant_A": 3.7}]}, "tetragonal (P4₂/nmc)": {"search": "PET-MAD relaxed 99 starts, of which 99 kept this phase, and r²SCAN+rVV10 refined 15.", "r²SCAN+rVV10": {"a_b_c_A": [5.257, 5.068, 5.067], "volume_per_cation_site_A3": 33.76, "by_element": {"V": {"coordination": 4.1, "bond_A": 1.758, "bader_charge_e": 2.32}, "Zr": {"coordination": 6.4, "bond_A": 2.135, "bader_charge_e": 2.69}, "O": {"coordination": 2.7, "bond_A": 2.043, "bader_charge_e": -1.28}}, "rms_shift_from_the_pure_phase_A": 0.36, "share_of_Hf_and_Zr_with_eight_bonds_of_those_that_vacancies_allow": 0.44}, "r²SCAN": {"a_b_c_A": [5.281, 5.081, 5.078]}, "PBEsol": {"a_b_c_A": [5.242, 5.059, 5.057]}, "LDA": {"a_b_c_A": [5.18, 5.019, 5.021]}, "gap_eV": {"r²SCAN+rVV10": 2.41, "r²SCAN": 2.46, "PBEsol": 2.14, "LDA": 2.05, "HSE06": 3.56}, "last_filled_and_first_empty_levels'_shifts_from_the_polar_phase_eV": {"HSE06": [0.08, 0.06]}, "lowest_sites_found": [{"what": "cation vacancy", "bonded_sites": ["O", "O", "O", "O", "O", "O", "O", "O"], "nearest_dopant_A": 3.7}]}, "non-polar orthorhombic (Pbcn)": {"search": "PET-MAD relaxed 105 starts, of which 0 kept this phase, and r²SCAN+rVV10 refined 2.", "not_found": "In r²SCAN+rVV10 it relaxed to a structure nearer to the polar phase. It ended 0.29 Å rms from the pure polar phase, with 4 atoms over 0.7 Å from its sites, and 36% of the way to the Pbcn phase. That end lies at -3.2 meV per formula unit from the polar phase."}}, "r²SCAN+rVV10_structure_of_the_polar_phase": {"cell_A": [[10.625, 0.0, 0.0], [0.0, 10.033, 0.0], [0.0, 0.0, 10.161]], "fractional_positions": {"V": "0.0488 0.9931 0.9987; 0.2125 0.4911 0.2670; 0.5243 0.4942 0.5084; 0.4706 0.7764 0.7712", "Zr": "0.0225 0.0099 0.5030; 0.9817 0.2327 0.2409; 0.9837 0.2344 0.7493; 0.0138 0.5112 0.0046; 0.0053 0.4976 0.5081; 0.9836 0.7457 0.2550; 0.9976 0.7490 0.7471; 0.2382 0.0142 0.2471; 0.2634 0.2340 0.9859; 0.2620 0.2295 0.5106; 0.2344 0.4994 0.7539; 0.2661 0.7309 0.0048; 0.2548 0.7345 0.4876; 0.5122 0.0264 0.0051; 0.5094 0.0030 0.4931; 0.4972 0.2586 0.2599; 0.4794 0.2343 0.7463; 0.5171 0.5161 0.9766; 0.4801 0.7419 0.2444; 0.7361 0.0089 0.2415; 0.7358 0.0115 0.7536; 0.7649 0.2499 0.9959; 0.7646 0.2368 0.4960; 0.7289 0.5080 0.2457; 0.7420 0.5153 0.7414; 0.7654 0.7519 0.0005; 0.7702 0.7512 0.5069", "O": "0.1420 0.1468 0.1258; 0.1168 0.1411 0.3713; 0.1210 0.1567 0.6202; 0.0911 0.1368 0.8957; 0.0673 0.4120 0.1855; 0.1838 0.4080 0.4209; 0.0666 0.4086 0.6815; 0.1782 0.4077 0.9275; 0.1467 0.6343 0.1373; 0.0902 0.6357 0.3864; 0.1475 0.6343 0.6297; 0.1144 0.6514 0.8845; 0.0637 0.9153 0.1686; 0.1769 0.8975 0.4064; 0.0771 0.8913 0.6519; 0.1815 0.9147 0.9536; 0.3894 0.1383 0.1282; 0.3655 0.1106 0.3732; 0.3942 0.1104 0.6145; 0.3689 0.1106 0.8788; 0.3098 0.3816 0.1937; 0.4388 0.3566 0.4335; 0.3147 0.3377 0.6773; 0.4219 0.3545 0.9151; 0.4051 0.6277 0.0971; 0.3161 0.6199 0.3270; 0.3973 0.5724 0.5674; 0.3670 0.6163 0.8532; 0.3228 0.8557 0.1619; 0.4219 0.8366 0.4216; 0.3454 0.7960 0.6733; 0.4304 0.8531 0.9160; 0.6383 0.1486 0.1255; 0.6113 0.1352 0.3735; 0.6357 0.1314 0.6238; 0.6088 0.1510 0.8765; 0.5668 0.4074 0.1532; 0.6753 0.3866 0.4025; 0.5711 0.4011 0.6588; 0.6815 0.4176 0.9112; 0.6425 0.6476 0.1153; 0.5714 0.6042 0.3642; 0.6532 0.6134 0.5912; 0.6042 0.6587 0.8454; 0.5649 0.9118 0.1748; 0.6724 0.8971 0.4200; 0.5663 0.8883 0.6835; 0.6814 0.9183 0.9336; 0.8887 0.1069 0.1104; 0.8618 0.1076 0.3665; 0.8827 0.1003 0.6204; 0.8457 0.1318 0.8590; 0.8227 0.3487 0.1694; 0.9313 0.3384 0.4193; 0.8242 0.3513 0.6594; 0.9286 0.3558 0.9213; 0.8913 0.6143 0.1260; 0.8441 0.6119 0.3752; 0.8972 0.6166 0.6271; 0.8633 0.6248 0.8757; 0.8181 0.8429 0.1751; 0.9263 0.8496 0.4216; 0.8191 0.8421 0.6854; 0.9442 0.8801 0.9266"}}, "notes_on_the_results": {"doubts": ["The cell that is listed as tetragonal is so only on average. It has distorted with the cell's own period, and only 44% of the Hf and Zr that could have eight bonds keep them. An undistorted tetragonal phase would lie higher."]}, "run_times": ["one phase's search with PET-MAD, and its r²SCAN+rVV10 relaxations in our DFT code, 20 runs (95 atoms): 335 to 1,560 s each on 8 vCPUs (AMD EPYC).", "tighter r²SCAN+rVV10 relaxations of the phases in our DFT code, 12 runs (95 atoms): 54 to 225 s each on 8 vCPUs (AMD EPYC, Intel Xeon).", "r²SCAN+rVV10 single points in our DFT code, with a search for lower electronic states and Bader charges (95 atoms): 1,458 s on 16 vCPUs (AMD EPYC).", "the phases, bands and saddle relaxed again in r²SCAN, in our DFT code, with steps from PET-MAD (95 atoms): 3,210 s on 8 vCPUs (Intel Xeon).", "tighter r²SCAN relaxations of the phases in our DFT code (95 atoms): 204 s on 8 vCPUs (AMD EPYC).", "r²SCAN single points in our DFT code, with a search for lower electronic states (95 atoms): 367 s on 16 vCPUs (AMD EPYC).", "the phases, bands and saddle relaxed again in PBEsol, in our DFT code, with steps from PET-MAD (95 atoms): 2,220 s on 8 vCPUs (AMD EPYC).", "tighter PBEsol relaxations of the phases in our DFT code (95 atoms): 141 s on 8 vCPUs (AMD EPYC).", "PBEsol single points in our DFT code, with a search for lower electronic states (95 atoms): 143 s on 16 vCPUs (AMD EPYC).", "the phases, bands and saddle relaxed again in LDA, in our DFT code, with steps from PET-MAD (95 atoms): 2,926 s on 8 vCPUs (AMD EPYC).", "tighter LDA relaxations of the phases in our DFT code (95 atoms): 141 s on 8 vCPUs (Intel Xeon).", "LDA single points in our DFT code, with a search for lower electronic states (95 atoms): 51 s on 16 vCPUs (AMD EPYC).", "HSE06 single points in our DFT code, with a search for lower electronic states (95 atoms): 51 s on one H200.", "r²SCAN+rVV10 single points in our DFT code, with a search for lower electronic states, 2 runs (95 atoms): 103 to 210 s each on 16 vCPUs (AMD EPYC, Intel Xeon)."]}